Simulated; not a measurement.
{"property": "formation energy and charge levels of a defect in a 2D semiconductor or insulator", "host": "monolayer MoSe₂ (2H)", "formula": "MoSe2", "defect": "H on a site of Se beside a vacancy on a site of Se in the same plane of atoms", "symbol": "H_Se–v_Se", "series": ["Atoms on a site of Se, beside a vacancy on a site of Se in the same plane of atoms, in monolayer MoSe₂, with what is put in changing", "Monolayers with H on the site of an anion beside a vacancy on the site of an anion in the same plane of atoms, with the host changing"], "method": "Plane-wave PAW DFT in our DFT code, on a free-standing monolayer that repeats only in its plane, with no symmetry and no vibrations. r²SCAN+rVV10 made 70 rough relaxations in a cell of 48 sites at one k-point, from different sites, remade bonds, random moves and net spins, and from the lowest neutral shapes among 120 relaxations in a learned potential. The search had no starts from the learned potential PET-MAD. In 3,051 other cases its starts gave a neutral form over 0.1 eV (4% of a typical gap) below the other first starts' in 1.0%, and such a form of another defect in 2.4%. That test covered only neutral states. r²SCAN+rVV10 relaxed the lowest few at each charge in the main cell of 108 sites at Γ, and HSE06, which has no dispersion here, relaxed the lowest few of those, and each charge's shape at the next. r²SCAN+rVV10 also tried HSE06's lowest. rev-vdW-DF2 relaxed only r²SCAN+rVV10's lowest, or failing that HSE06's. Each of these three functionals has its own lattice, which is held. Forces were brought under 0.025 eV/Å. The charges from −2 to +2 were tried. The screened hybrid is a single point on HSE06's structure. It is r²SCAN with a share of exact exchange that follows the sheet's calculated screening, from 6% at short range to 100% at long range. Spin–orbit coupling is only in the values that name it, which are single points with any moment along the normal. Each listed charge's lowest state in the main cell was tested by our DFT code's search for lower electronic states. A charged cell is corrected to a lone defect by our own form of the dielectric-slab correction (after Komsa and others, Phys. Rev. X 4, 031044), with r²SCAN+rVV10's static polarisabilities and the far atoms' potentials.", "lab_check_and_known_error": "This kind missed its lab check for levels, sites and ionisation energies, and passed it for the type of doping. The levels were measured by tunnelling in Mo and W dichalcogenides on substrates, while these sheets are free, and are themselves uncertain by 0.1 to 0.35 eV. With spin–orbit shifts added, HSE06's one-electron levels missed 21 measured depths by 0.30 eV on average (14% of the gap, against a mark of 10%), mostly by being shallower, and ordered 87% of clearly different pairs rightly. Its charge transition levels missed 12 by 0.29 eV (15%), the screened hybrid's by 0.27 (14%), and both ordered only 55% rightly. HSE06 had the measured type of doping in 24 of 26 cases, and the site, shape or spin in 10 of 14, some of them measured on thicker crystals, and two hosts' ionisation energies missed by 3% on average. Before doubtful measurements were set aside those were 25 of 29, 10 of 15 and, for three hosts, 6%. No formation energy was checked against a measurement. In r²SCAN+rVV10, and mostly in Mo and W dichalcogenides, a cell about twice as large moved formation energies and levels by 0.02 eV on average (under 1% of the mean energy or gap), though a shallow carrier's can move by 0.2. In that functional VASP repeated 49 formation energies to 0.02 eV on average (0.7% of their mean size), and 99 levels to under 0.01 eV (0.3% of the gap). In 59 cases from across this kind, a search with three times the starts found an HSE06 state that was over 0.1 eV lower (4% of a typical gap) at 10 of 195 charges, by up to 0.85 eV, though at none in a Mo or W dichalcogenide.", "definitions": "A defect counts as named while its guests stay near their sites and no other atom leaves its own by most of a bond. Other defects of the same atoms, such as swaps, weren't searched in full. Charge transition levels are thermodynamic, between the lowest shapes and spins found at each charge, and include the weakly screened energy of charging a sheet in vacuum. Of the band gaps, only the screened hybrid's and G₀W₀'s have that energy too, so a level just beyond another method's edge (a negative depth) can be inside a free sheet's gap. The screened hybrid's depths can be a few tenths of an eV too large, as its gap is mostly wider than G₀W₀'s and lacks spin–orbit coupling. A substrate or a dielectric would narrow the gap, and make donors and acceptors shallower. A carrier spreads over the cell if its mean weight on the outer half of the atoms is over 60% of that on all. A charge that is only such a carrier isn't counted, and a method that doesn't hold a charge has no value for its levels. A defect that is positive at mid-gap acts as a donor, and one that is negative as an acceptor, while a neutral one may still be a deep trap. There two charges are given where a level lies within 0.1 eV, and a neutral defect's spread carrier counts as given up. The screening length is 2π times the in-plane polarisability. One-electron levels are Kohn–Sham eigenvalues above that method's valence band, aligned by the far atoms with no charge correction. They're among the ten bands on either side of the last filled one, less those that spread over the cell. Without spin or spin–orbit coupling each holds two electrons. HSE06's solid reservoirs have r²SCAN+rVV10's cells, which are scaled to its own minimum unless they hold layers, chains or molecules. In a limit that is rich in one of the host's elements, the monolayer sets the other's, and no further compound is considered. A method in which the monolayer is unstable against its elements has no such limits. Heights count from the bent sheet, and nearest atoms are in Å from the defect's middle, with z along the normal. Moments are Hirshfeld's. A small v is a vacancy.", "notes": ["H_Se–v_Se(-1) has opposed moments in HSE06, which favours them, so it may be a broken-symmetry stand-in for the true spin state. Its largest moment is 0.7 μB there, and 0.5 in r²SCAN+rVV10.", "H_Se–v_Se(-2) is counted, in r²SCAN+rVV10 and the runs that start from it, with a net spin of 1 μB.", "H_Se–v_Se(-2) has another spin within 0.05 eV in HSE06, so its spin is undecided.", "H_Se–v_Se(-2) has opposed moments in HSE06, which favours them, so it may be a broken-symmetry stand-in for the true spin state. Its largest moment is 1.4 μB there, and 0.6 in r²SCAN+rVV10.", "At the charge +2, r²SCAN+rVV10 didn't hold a further hole at the defect."], "host_values": {"lattice_constants_Å": {"HSE06": [3.281], "r²SCAN+rVV10": [3.304], "rev-vdW-DF2": [3.304]}, "bonds_in_HSE06_Å": {"Mo–Se": [2.51]}, "band_gap_eV": {"HSE06": 1.98, "screened hybrid": 2.44, "r²SCAN+rVV10": 1.57, "rev-vdW-DF2": 1.49, "r²SCAN+rVV10 with spin–orbit coupling": 1.46, "G₀W₀ from r²SCAN, on HSE06's structure": 2.18}, "valence_band_from_the_vacuum_eV": {"HSE06": -5.72, "screened hybrid": -5.99, "r²SCAN+rVV10": -5.58, "rev-vdW-DF2": -5.53, "r²SCAN+rVV10 with spin–orbit coupling": -5.48}, "static_screening_length_in_r²SCAN+rVV10_Å": 49.5, "carriers_trapped_by_the_perfect_sheet": {"about": "In the same cells and methods, the sheet with no defect was searched for a pair of holes or of electrons that traps itself, from joined atoms and broken bonds, and in HSE06 for a single carrier, from a few distortions. A positive depth means that they are lower trapped than in the band, and a negative one that the state is metastable. No barrier to trapping was calculated, and none of this was checked against a measurement.", "states": [{"carriers": "an electron", "structure_in_HSE06": "No bond is made or broken. The largest moment is 0.53 μB, on Mo.", "transition": "(0/-1)", "below_the_conduction_band_eV": {"HSE06": -0.29, "screened hybrid": -0.07}}]}, "formation_energy_eV_per_formula_unit": {"HSE06": -2.31, "r²SCAN+rVV10": -2.05, "rev-vdW-DF2": -1.85}}, "formation_energy_when_neutral_eV": {"from H₂ gas and solid Se (P3_121)": {"HSE06": 5.17, "r²SCAN+rVV10": 5.15, "rev-vdW-DF2": 4.87}, "on the two limits": "They are lower bounds, since a guest's own compounds with the host's elements may form first, which can raise them by several eV.", "Mo-rich, with H from H₂ gas": {"HSE06": 2.86, "r²SCAN+rVV10": 3.11, "rev-vdW-DF2": 3.02}, "Se-rich, with H from H₂ gas": {"HSE06": 5.17, "r²SCAN+rVV10": 5.15, "rev-vdW-DF2": 4.87}}, "energy_to_part_it_into_its_two_neutral_defects_eV": {"HSE06": 0.06, "r²SCAN+rVV10": 0.12, "rev-vdW-DF2": 0.14}, "charge_with_the_Fermi_level_at_mid_gap": {"HSE06": "0", "screened hybrid": "0", "r²SCAN+rVV10": "0", "rev-vdW-DF2": "0"}, "charges_stable_within_the_gap": {"HSE06": [1, 0, -1], "screened hybrid": [1, 0, -1]}, "charge_transition_levels": [{"transition": "(+1/0)", "from_the_vacuum_eV": {"HSE06": -5.24, "screened hybrid": -5.26, "r²SCAN+rVV10": -5.28, "rev-vdW-DF2": -5.26, "r²SCAN+rVV10 with spin–orbit coupling": -5.27}, "above_the_valence_band_eV": {"HSE06": 0.48, "screened hybrid": 0.73, "r²SCAN+rVV10": 0.3, "rev-vdW-DF2": 0.28, "r²SCAN+rVV10 with spin–orbit coupling": 0.21}, "below_the_conduction_band_eV": {"HSE06": 1.5, "screened hybrid": 1.71, "r²SCAN+rVV10": 1.27, "rev-vdW-DF2": 1.22, "r²SCAN+rVV10 with spin–orbit coupling": 1.25}}, {"transition": "(0/-1)", "from_the_vacuum_eV": {"HSE06": -4.45, "screened hybrid": -4.42, "r²SCAN+rVV10": -4.43, "rev-vdW-DF2": -4.36, "r²SCAN+rVV10 with spin–orbit coupling": -4.42}, "above_the_valence_band_eV": {"HSE06": 1.27, "screened hybrid": 1.56, "r²SCAN+rVV10": 1.15, "rev-vdW-DF2": 1.18, "r²SCAN+rVV10 with spin–orbit coupling": 1.06}, "below_the_conduction_band_eV": {"HSE06": 0.7, "screened hybrid": 0.87, "r²SCAN+rVV10": 0.42, "rev-vdW-DF2": 0.32, "r²SCAN+rVV10 with spin–orbit coupling": 0.41}}, {"transition": "(-1/-2)", "from_the_vacuum_eV": {"HSE06": -3.46, "screened hybrid": -3.42, "r²SCAN+rVV10": -3.53, "rev-vdW-DF2": -3.59, "r²SCAN+rVV10 with spin–orbit coupling": -3.52}, "above_the_valence_band_eV": {"HSE06": 2.26, "screened hybrid": 2.57, "r²SCAN+rVV10": 2.05, "rev-vdW-DF2": 1.94, "r²SCAN+rVV10 with spin–orbit coupling": 1.96}, "below_the_conduction_band_eV": {"HSE06": -0.29, "screened hybrid": -0.13, "r²SCAN+rVV10": -0.48, "rev-vdW-DF2": -0.45, "r²SCAN+rVV10 with spin–orbit coupling": -0.5}, "notes_on_the_results": {"caution": ["In HSE06 and the screened hybrid the perfect sheet's own level for trapped electrons is deeper than this one or within 0.2 eV of it, so in this step the defect holds them little better, if at all. At the charge -2, r²SCAN+rVV10 has another shape or spin than HSE06, and rev-vdW-DF2 starts from that."]}}], "agreement_of_the_methods": "HSE06, r²SCAN+rVV10 and rev-vdW-DF2 agree on the sign of the formation energy from the elements, and span 0.30 eV, or 6% of the largest. HSE06, screened hybrid, r²SCAN+rVV10 and rev-vdW-DF2 agree on its charge at mid-gap. From the vacuum, the 4 functionals' (+1/0) levels span 0.04 eV, or 2% of HSE06's gap. From the vacuum, the 4 functionals' (0/-1) levels span 0.09 eV, or 5% of HSE06's gap. From the vacuum, the 4 functionals' (-1/-2) levels span 0.17 eV, or 9% of HSE06's gap.", "states": [{"charge": 1, "method": "HSE06", "net_spin_μB": 0, "structure": "One H lies 0.81 Å inwards and 0.05 Å sideways from a site of Se, with 3 Mo at 1.97, 2.05 and 2.08 Å. A site of Se is empty, and around it Mo–Mo is 3.04, 3.09 and 3.18 Å, against 3.28 Å in the perfect sheet. The two sites are 3.28 Å apart, in one plane of atoms. The sheet bends by 0.1 Å across the cell.", "Bader_charges_e": ["H -0.42"], "one_electron_levels_in_the_gap_eV": {"HSE06": ["1.16 (×2): empty, 66% on Mo, 28% on Se, 6% on H", "1.53: empty, 70% on Mo, 27% on Se", "1.74: empty, 76% on Mo, 23% on Se"], "r²SCAN+rVV10 with spin–orbit coupling": ["0.64 (×2): empty", "0.67 (×2): empty", "1.00 (×2): empty", "1.18 (×2): empty"]}, "charge_correction_eV": 0.71, "nearest_atoms": ["H 0.82 -1.40 0.72", "Mo 2.35 -0.54 -0.18", "Mo 0.83 -3.25 -0.15", "Mo -0.74 -0.43 -0.26", "Mo 0.72 2.24 -0.20", "Mo -2.37 2.30 -0.16", "Se 0.80 -1.46 -1.92", "Se 2.21 1.26 1.53", "Se -2.23 -1.29 1.52", "Se 0.75 4.08 1.53", "Se 3.96 -1.43 1.54", "Se -3.96 1.41 1.57", "Se -0.75 -4.18 1.58", "Se -2.40 4.14 1.55", "Se 2.42 -4.20 1.56", "Se -0.86 1.39 -1.91", "Mo -2.37 -3.27 -0.08", "Mo 4.06 -3.31 -0.09"]}, {"charge": 0, "method": "HSE06", "net_spin_μB": 1, "structure": "One H lies 0.86 Å inwards from a site of Se, with 3 Mo at 1.98, 2.03 and 2.05 Å. A site of Se is empty, and around it Mo–Mo is 3.07, 3.09 and 3.21 Å, against 3.28 Å in the perfect sheet. The two sites are 3.29 Å apart, in one plane of atoms. The sheet bends by 0.1 Å across the cell.", "largest_moments_μB": ["Mo 0.57", "Mo 0.30", "Mo 0.12", "Mo 0.11", "Mo -0.11", "Mo -0.06", "Mo -0.06"], "Bader_charges_e": ["H -0.41"], "one_electron_levels_in_the_gap_eV": {"HSE06": ["0.43: up, filled, 63% on Mo, 29% on Se, 7% on H", "1.35: up, empty, 69% on Mo, 26% on Se, 5% on H", "1.59: up, empty, 71% on Mo, 26% on Se", "1.80: up, empty, 76% on Mo, 23% on Se", "1.41: down, empty, 70% on Mo, 27% on Se", "1.45: down, empty, 69% on Mo, 26% on Se", "1.76: down, empty, 68% on Mo, 27% on Se, 5% on H"], "r²SCAN+rVV10 with spin–orbit coupling": ["0.41: filled", "0.85: empty", "0.91: empty", "0.94: empty", "1.09: empty", "1.23: empty", "1.29: empty"]}, "nearest_atoms": ["H 0.82 -1.42 0.66", "Mo 2.31 -0.45 -0.22", "Mo -0.70 -0.43 -0.25", "Mo 0.80 -3.28 -0.20", "Mo -2.36 2.32 -0.15", "Mo 0.73 2.28 -0.22", "Se 0.80 -1.46 -1.94", "Se 2.20 1.30 1.53", "Se -2.22 -1.29 1.52", "Se 3.93 -1.39 1.51", "Se 0.75 4.11 1.52", "Se -3.95 1.43 1.57", "Se -0.75 -4.17 1.57", "Se -2.39 4.16 1.55", "Se 2.40 -4.18 1.54", "Se -0.85 1.39 -1.90", "Mo -2.39 -3.27 -0.08", "Mo 4.07 -3.31 -0.10"]}, {"charge": -1, "method": "HSE06", "net_spin_μB": 2, "structure": "One H lies 0.86 Å inwards and 0.10 Å sideways from a site of Se, with 3 Mo at 1.98 (×2) and 2.10 Å. A site of Se is empty, and around it Mo–Mo is 3.01, 3.16 and 3.28 Å, against 3.28 Å in the perfect sheet. The two sites are 3.28 Å apart, in one plane of atoms. The sheet bends by 0.1 Å across the cell.", "largest_moments_μB": ["Mo 0.66", "Mo 0.57", "Mo 0.56", "Mo 0.55", "Mo -0.34", "Mo -0.10", "Mo -0.09"], "Bader_charges_e": ["H -0.40"], "one_electron_levels_in_the_gap_eV": {"HSE06": ["0.49: up, filled, 66% on Mo, 28% on Se, 6% on H", "0.59: up, filled, 66% on Mo, 29% on Se, 5% on H", "1.72: up, empty, 69% on Mo, 26% on Se, 5% on H", "1.67: down, empty, 70% on Mo, 26% on Se", "1.88: down, empty, 67% on Mo, 28% on Se, 5% on H"], "r²SCAN+rVV10 with spin–orbit coupling": ["0.53: filled", "0.64: filled", "1.17: empty", "1.24: empty", "1.31: empty", "1.41: empty"]}, "charge_correction_eV": 0.72, "nearest_atoms": ["H 0.86 -1.44 0.65", "Mo 2.33 -0.46 -0.24", "Mo 0.77 -3.24 -0.19", "Mo -0.72 -0.38 -0.24", "Mo 0.70 2.27 -0.23", "Se 0.77 -1.43 -1.94", "Mo -2.47 2.39 -0.20", "Se 2.16 1.29 1.53", "Se -2.26 -1.25 1.51", "Se 0.70 4.12 1.50", "Se 3.91 -1.38 1.51", "Se -4.01 1.47 1.56", "Se -0.79 -4.14 1.57", "Se -2.45 4.20 1.54", "Se 2.37 -4.16 1.54", "Se -0.91 1.44 -1.90", "Mo 4.04 -3.29 -0.10", "Mo -2.44 -3.25 -0.07"], "next_states_found": [{"higher_by_eV": {"HSE06": 0.05}, "net_spin_μB": 0, "structure": "One H lies 0.84 Å inwards and 0.19 Å sideways from a site of Se, with 3 Mo at 1.93, 2.01 and 2.16 Å. A site of Se is empty, and around it Mo–Mo is 2.99, 3.14 and 3.30 Å, against 3.28 Å in the perfect sheet. The two sites are 3.29 Å apart, in one plane of atoms. The sheet bends by 0.2 Å across the cell. Its moments are opposed (a broken-symmetry state), so this isn't a true gap between multiplets."}, {"higher_by_eV": {"HSE06": 0.13}, "net_spin_μB": 0, "structure": "One H lies 0.81 Å inwards and 0.33 Å sideways from a site of Se, with 3 Mo at 1.82, 2.16 and 2.21 Å. A site of Se is empty, and around it Mo–Mo is 3.01, 3.03 and 3.26 Å, against 3.28 Å in the perfect sheet. The two sites are 3.29 Å apart, in one plane of atoms. Of the host's atoms, these have drawn together: Mo–Mo from 3.28 to 2.84 Å. The sheet bends by 0.2 Å across the cell."}]}, {"charge": -2, "method": "HSE06", "net_spin_μB": 3, "structure": "One H lies 0.88 Å inwards and 0.07 Å sideways from a site of Se, with 3 Mo at 1.97, 2.04 and 2.09 Å. A site of Se is empty, and around it Mo–Mo is 3.15 (×2) and 3.33 Å, against 3.28 Å in the perfect sheet. The two sites are 3.28 Å apart, in one plane of atoms. The sheet bends by 0.2 Å across the cell.", "largest_moments_μB": ["Mo 1.36", "Mo 0.74", "Mo 0.72", "Mo 0.68", "Mo -0.53", "Mo -0.15", "Mo -0.12"], "Bader_charges_e": ["H -0.41"], "one_electron_levels_in_the_gap_eV": {"HSE06": ["0.63: up, filled, 67% on Mo, 27% on Se, 6% on H", "0.71: up, filled, 67% on Mo, 28% on Se, 5% on H", "0.92: up, filled, 67% on Mo, 27% on Se, 5% on H", "0.02: down, filled, 68% on Mo, 30% on Se", "0.14: down, filled, 73% on Mo, 26% on Se", "0.27: down, filled, 72% on Mo, 27% on Se", "1.95: down, empty, 71% on Mo, 26% on Se"], "r²SCAN+rVV10 with spin–orbit coupling": ["0.00: filled", "0.22: filled", "0.69: filled", "0.75: filled", "0.84: filled", "1.44: empty"]}, "charge_correction_eV": 2.91, "nearest_atoms": ["H 0.83 -1.39 0.60", "Mo 2.39 -0.53 -0.23", "Mo -0.75 -0.52 -0.35", "Mo 0.83 -3.30 -0.23", "Mo 0.73 2.26 -0.22", "Se 0.85 -1.49 -2.00", "Mo -2.41 2.36 -0.22", "Se 2.21 1.25 1.52", "Se -2.24 -1.33 1.49", "Se 0.73 4.08 1.52", "Se -3.95 1.41 1.53", "Se -0.76 -4.17 1.53", "Se 3.95 -1.45 1.52", "Se 2.40 -4.21 1.52", "Se -2.41 4.15 1.54", "Se -0.86 1.40 -1.93", "Mo -2.44 -3.30 -0.10", "Mo 4.09 -3.35 -0.10"], "next_states_found": [{"higher_by_eV": {"HSE06": 0.02}, "net_spin_μB": 1, "structure": "One H lies 0.81 Å inwards and 0.28 Å sideways from a site of Se, with 2 Mo at 1.83 and 2.11 Å. From it, that site's other neighbours are 1 Mo at 2.26 Å. A site of Se is empty, and around it Mo–Mo is 3.02, 3.24 and 3.29 Å, against 3.28 Å in the perfect sheet. The two sites are 3.28 Å apart, in one plane of atoms. Of the host's atoms, these have drawn together: Mo–Mo from 3.28 to 2.93 Å. The sheet bends by 0.2 Å across the cell. Its moments are opposed (a broken-symmetry state), so this isn't a true gap between multiplets."}, {"higher_by_eV": {"HSE06": 0.03}, "net_spin_μB": 1, "structure": "One H lies 0.90 Å inwards from a site of Se, with 3 Mo at 2.00 and 2.04 (×2) Å. A site of Se is empty, and around it Mo–Mo is 3.17, 3.22 and 3.28 Å, against 3.28 Å in the perfect sheet. The two sites are 3.28 Å apart, in one plane of atoms. The sheet bends by 0.2 Å across the cell. Its moments are opposed (a broken-symmetry state), so this isn't a true gap between multiplets."}]}], "run_times": ["r²SCAN+rVV10 single point in our DFT code (48 atoms): 16 s on 4 vCPUs (AMD EPYC).", "r²SCAN+rVV10 rough relaxations of the search, up to eight in turn, in our DFT code, 19 runs (47 atoms): 46 to 2,431 s each on 4 vCPUs (AMD EPYC 9755).", "relaxations with a learned potential, and not DFT (47 atoms): 3 s on one shared H100.", "r²SCAN+rVV10 single point in our DFT code, 6 runs (107 to 108 atoms): 47 to 463 s each on 16 vCPUs (AMD EPYC, AMD EPYC 9755, Intel Xeon 6975P-C).", "r²SCAN+rVV10 relaxation in our DFT code, 13 runs (107 atoms): 171 to 892 s each on 16 vCPUs (AMD EPYC 9755, Intel Xeon 6975P-C, Intel Xeon Platinum 8375C).", "HSE06 single point in our DFT code (108 atoms): 20 s on one H200.", "HSE06 relaxation in our DFT code, 9 runs (107 atoms): 16 to 46 s each on one H100.", "HSE06 search for a lower electronic state in our DFT code, 5 runs (107 atoms): 64 to 81 s each on one H100.", "r²SCAN+rVV10 search for a lower electronic state in our DFT code, 5 runs (107 atoms): 768 to 2,797 s each on 16 vCPUs (AMD EPYC 9755).", "screened hybrid single point in our DFT code (108 atoms): 43 s on one H200.", "screened hybrid single point with a search for a lower electronic state in our DFT code, 4 runs (107 atoms): 54 to 174 s each on one H100.", "rev-vdW-DF2 single point in our DFT code (108 atoms): 37 s on 16 vCPUs (AMD EPYC).", "rev-vdW-DF2 relaxation with a search for a lower electronic state in our DFT code, 4 runs (107 atoms): 148 to 671 s each on 16 vCPUs (AMD EPYC 9755).", "r²SCAN+rVV10 spin–orbit single point in our DFT code (108 atoms): 20 s on one H200.", "r²SCAN+rVV10 spin–orbit single point with a search for a lower electronic state in our DFT code, 4 runs (107 atoms): 24 to 85 s each on one H100."]}